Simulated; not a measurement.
{"formula": "LaAuGa3", "space_group": "Cmcm", "property": "Bader charges", "method": {"name": "r²SCAN, with Bader's analysis of the density", "program": "our DFT code", "known_error": "In our tests on over 100 crystals, our DFT code's and VASP's mean charges of an element differed by 0.01 e in the median, and by about 0.3 e at most, in perchlorates, where our DFT code's match a calculation with all the electrons."}, "notes": ["Sites are numbered by element in the order of the structure's list, and are given only where an element's atoms differ by 0.05 e or more.", "A Bader charge is not an oxidation state: in a salt it's usually smaller, and in an alloy it also counts how the atoms share the space.", "Our own script averages the atoms' charges, and gives any maximum of the density on a bond between two like atoms of a non-metal or metalloid to those atoms.", "Electrons between the atoms, as in an electride, count as an atom's unless the density has a maximum there.", "The values leave out spin–orbit coupling."], "values": {"mean_charges_e": {"La": 1.55, "Au": -1.27, "Ga": -0.09}, "charges_of_unlike_sites_e": {"Ga1": -0.31, "Ga2": 0.01}, "mean_basin_volumes_Å3": {"La": 22.8, "Au": 25.6, "Ga": 18.0}}, "structure": {"cell": {"a": 6.218, "b": 10.628, "c": 6.204}, "sites": [["La", "4c", 0, 0.2437, 0.25], ["Au", "4c", 0, 0.8774, 0.25], ["Ga", "4c", 0, 0.6401, 0.25], ["Ga", "8e", 0.2623, 0, 0]], "relaxed_in": "r²SCAN", "starting_structure": "a calculated one from the Alexandria database"}, "ground_state": {"method": "r²SCAN", "program": "our DFT code", "energy_above_hull_meV_per_atom": 0, "magnetic_order": "none"}, "run_times": {"this_property": ["Our DFT code, r²SCAN single point with Bader charges (10 atoms, 448 k-points): 34 s on 4 vCPUs (AMD EPYC)."]}}